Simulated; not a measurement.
{"formula": "Bi3TeO7", "space_group": "C222_1", "property": "electric field gradients and quadrupole couplings", "method": {"name": "r²SCAN", "program": "dft", "known_error": "In our tests on 74 crystals, 83 quadrupole couplings of various elements lay typically 10% from the measured ones, and within 25% four times in five, though small ones can be far off."}, "notes": ["The gradients are for atoms at rest. Vzz is the tensor's principal value of largest size. A coupling is the size of eQVzz/h, for the isotope's tabulated quadrupole moment Q (Stone, IAEA, INDC(NDS)-0833, 2021, and for Bi arXiv:2503.19488). A site's number counts its element's sites in the structure's order. The gradients are calculated with harder PAW data than usual, which can change the gradients at elements other than Bi by about a tenth.", "Spin–orbit coupling is left out, which can move the gradients at and beside Bi and Te. In our tests it moved some heavy elements' by next to nothing, and Bi's in Bi₂Se₃ by over half.", "At Te, O1, O2, O3, O4 and O5, a coarser mesh of k-points may change the gradient by up to a quarter, or by 0.04 × 10²¹ V/m² where it is small."], "structure": {"cell": {"a": 7.931, "b": 10.955, "c": 7.758}, "sites": [["Bi", "4a", 0.0399, 0, 0], ["Bi", "8c", 0.2386, 0.2568, 0.7559], ["Te", "4a", 0.5036, 0, 0], ["O", "4b", 0, 0.1306, 0.25], ["O", "4b", 0, 0.5515, 0.25], ["O", "4b", 0, 0.8583, 0.25], ["O", "8c", 0.1711, 0.37, 0.0429], ["O", "8c", 0.2096, 0.3831, 0.4597]], "relaxed_in": "r²SCAN", "starting_structure": "a calculated one from the Alexandria database"}, "values": {"sites": {"Bi1": {"Vzz_1e21_V_per_m2": -13.2, "asymmetry": 0.61, "Vzz_axis": "towards a neighbouring O", "isotope": "209Bi", "quadrupole_coupling_size_MHz": 135, "highest_NQR_line_MHz": 21.8}, "Bi2": {"Vzz_1e21_V_per_m2": -26.9, "asymmetry": 0.45, "Vzz_axis": "at 55° to its shortest bond (to O)", "isotope": "209Bi", "quadrupole_coupling_size_MHz": 274, "highest_NQR_line_MHz": 44.9}, "Te": {"Vzz_1e21_V_per_m2": 7.32, "asymmetry": 0.17}, "O1": {"Vzz_1e21_V_per_m2": 1.14, "asymmetry": 0.76, "isotope": "17O", "quadrupole_coupling_size_MHz": 0.705, "highest_NQR_line_MHz": 0.194}, "O2": {"Vzz_1e21_V_per_m2": 15.4, "asymmetry": 0.24, "isotope": "17O", "quadrupole_coupling_size_MHz": 9.56, "highest_NQR_line_MHz": 2.84}, "O3": {"Vzz_1e21_V_per_m2": -0.55, "asymmetry": 0.35, "isotope": "17O", "quadrupole_coupling_size_MHz": 0.341, "highest_NQR_line_MHz": 0.1}, "O4": {"Vzz_1e21_V_per_m2": 9.69, "asymmetry": 0.43, "isotope": "17O", "quadrupole_coupling_size_MHz": 6.0, "highest_NQR_line_MHz": 1.74}, "O5": {"Vzz_1e21_V_per_m2": -6.05, "asymmetry": 0.68, "isotope": "17O", "quadrupole_coupling_size_MHz": 3.75, "highest_NQR_line_MHz": 1.05}}}, "ground_state": {"method": "r²SCAN", "program": "dft", "energy_above_hull_meV_per_atom": 136, "magnetic_order": "none"}, "notes_on_the_results": {"notes": ["By Löwdin's projections, Bi1's p orbital along the axis of Vzz holds 0.55 electrons, and the two across it 0.52 each on average; Bi2's p orbital along the axis of Vzz holds 0.57 electrons, and the two across it 0.52 each on average. These counts move charge from anions to cations, so they compare only between sites with like neighbours, and to about 0.03 electron. In our tests an imbalance of under 0.2 electron followed the gradient poorly.", "The remaining notes are on the crystal's structure and ground state.", "The ground state's Fermi level lies about 0.5 eV above a gap of about 0.7 eV, with 2 electrons between them for every 22 atoms."]}, "run_times": {"this_property": ["r²SCAN single point with electric field gradients, 2 runs (22 atoms, 800 eV cutoff): 50 s (300 k-points) and 75 s (512 k-points) on 16 vCPUs (AMD EPYC).", "r²SCAN single point (22 atoms, 300 k-points): 33 s on 16 vCPUs (AMD EPYC).", "Together these used 42 vCPU-minutes."]}}